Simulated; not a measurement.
{"material": "amorphous Si₉₁Sr₉ oxynitride with 22% N", "family": "silicate glasses and oxynitrides", "design": {"base": "Si", "second": "Sr", "second_percent": 9, "third": null, "third_percent": 0, "fourth": null, "fourth_percent": 0, "nitrogen": 22}, "nominal_atomic_percent": {"N": 13.91, "O": 49.33, "Si": 33.45, "Sr": 3.31}, "method": "One cell of this glass, which learned potentials quenched from the melt and DFT then relaxed. One cell's values scatter about the glass's. Springs kept the hot anions from pairing. So fast a quench leaves more disorder than a real glass has, and the composition may really crystallise or unmix. VASP then calculated the cells in r²SCAN+rVV10 at one k-point, without spin. A cell counts as relaxed if no force is over 0.15 eV/Å. A learned potential proposes how the ions follow a strain or a field, and directions in which it slides are pinned. That can leave one cell's modulus a fifth too high. The moduli are Voigt's averages, an upper bound. Neighbours are counted within 1.32 times the cation's usual distance to its three nearest anions, and their means are over the cations. The mean bond length averages each kind of bond's median. The formation energy is from the elements' crystals and molecules, whose runs had their own cutoff and k-meshes, with no correction. The electrons' responses are plain r²SCAN's. The spectrum is of independent electrons on a finer mesh, with the empty bands raised by HSE06's shift. Tauc's line is fitted where α is 30,000 to 200,000 per cm, and no gap is given where it ends well below the cells' lowest transitions. The index is at 633 nm, from ε∞ in a finite field, with that spectrum's dispersion.", "check_against_measurements": {"summary": "Against measurements on dense films and bulk glasses of oxides and oxynitrides, this method's mean error, and its root-mean-square error in a change, were: density 1% low and 5% (45 cases); Young's modulus 18% low and 21% (29 cases); index 1% high and 3% (34 cases); dielectric constant κ 3% low and 37% (76 cases); Tauc gap 13% low and 23% (31 cases, and 1 with no value). Over amorphous materials of all sorts, they were 1% high and 2% for 50 bond lengths, and 1% high and 13% for 53 coordination numbers. No formation energy or thermal conductivity was compared.", "properties": {"density": {"bar": "met", "least_change_taken_as_resolved": "12%"}, "Young's modulus": {"bar": "missed, with an error in a change of 21% (23% among films), against a bar of 11% and 64% for predicting no change", "least_change_taken_as_resolved": "26%"}, "refractive index": {"bar": "missed, with an error in a change of 4.1% among films, against a bar of 3.5% and 19% for predicting no change", "least_change_taken_as_resolved": "7%"}, "dielectric constant κ": {"bar": "missed, with an error in a change of 37% (45% among films), against a bar of 15% and 90% for predicting no change", "least_change_taken_as_resolved": "57%"}, "Tauc gap": {"bar": "missed, with an error in a change of 23%, against a bar of 9% and 39% for predicting no change", "least_change_taken_as_resolved": "26%"}, "mean bond length": {"bar": "missed, with an error in a change of 2.7% among films, against a bar of 2% and 22% for predicting no change", "least_change_taken_as_resolved": "4%"}, "mean coordination number": {"bar": "missed, with an error in a change of 13% (15% among films), against a bar of 10% and 69% for predicting no change", "least_change_taken_as_resolved": "17%"}}}, "atoms_in_the_cell": {"N": 14, "O": 50, "Si": 34, "Sr": 3}, "density_g_per_cm3": 2.916, "youngs_modulus_gpa": 127.462, "mean_coordination": 4.297, "mean_bond_length_angstrom": 1.803, "formation_energy_ev_per_atom": -2.534, "static_dielectric_constant": 6.677, "refractive_index": 1.669, "tauc_gap_ev": 5.886, "bulk_modulus_gpa": 88.655, "shear_modulus_gpa": 50.565, "electronic_dielectric_constant": 2.74, "hse06_gap_between_levels_at_gamma_ev": 5.087, "failures": [], "structure_from_the_learned_potential": {"cubic_cell_side_angstrom": 10.819, "positions_angstrom": {"N": [[5.928, 3.849, 9.107], [3.367, 7.885, 3.106], [7.871, 9.808, 1.571], [8.256, 4.773, 10.752], [3.747, 4.806, 10.537], [1.93, 9.456, 10.312], [10.203, 4.973, 1.879], [3.872, 2.287, 10.708], [3.55, 3.635, 2.388], [8.354, 2.85, 2.201], [6.484, 10.786, 4.245], [9.054, 9.991, 3.912], [5.919, 3.752, 3.76], [4.934, 6.064, 2.043]], "O": [[10.503, 9.035, 0.986], [6.738, 8.225, 7.977], [8.054, 5.264, 3.51], [6.348, 1.003, 0.162], [2.205, 5.394, 3.748], [1.433, 9.151, 4.74], [1.186, 2.811, 3.699], [6.304, 8.396, 3.24], [8.812, 0.593, 10.355], [10.065, 6.364, 4.551], [7.883, 4.09, 7.163], [7.463, 1.466, 6.545], [10.463, 0.161, 6.266], [3.282, 3.536, 5.226], [7.118, 9.515, 9.903], [8.016, 9.796, 6.284], [8.595, 7.625, 10.763], [3.992, 7.725, 0.063], [1.608, 1.87, 6.766], [0.4, 0.651, 0.612], [1.855, 6.261, 1.246], [8.46, 6.594, 8.693], [3.456, 3.212, 8.08], [1.79, 6.759, 8.446], [4.286, 10.316, 0.431], [4.867, 1.132, 2.286], [4.26, 9.311, 8.835], [5.527, 3.409, 6.47], [6.016, 6.162, 10.415], [5.192, 6.504, 4.65], [9.385, 8.998, 8.546], [3.717, 10.282, 4.002], [5.989, 3.879, 1.045], [10.668, 5.853, 10.278], [10.159, 8.428, 5.845], [1.376, 6.911, 5.883], [1.444, 3.816, 0.581], [5.64, 10.487, 6.953], [0.073, 1.132, 8.81], [1.744, 10.072, 2.27], [4.679, 1.563, 4.92], [8.434, 3.021, 4.793], [4.647, 8.138, 6.575], [9.997, 2.83, 0.016], [9.892, 2.613, 6.914], [1.418, 4.482, 6.925], [6.055, 5.858, 7.013], [0.793, 7.464, 3.173], [3.552, 5.745, 6.678], [8.944, 7.412, 2.437]], "Si": [[1.041, 9.926, 0.783], [9.072, 6.126, 10.108], [4.925, 0.469, 3.756], [2.504, 9.341, 3.53], [3.56, 9.194, 10.315], [4.959, 3.115, 5.022], [5.367, 9.069, 7.704], [8.402, 2.759, 6.37], [6.313, 4.329, 7.525], [4.543, 6.261, 0.31], [4.797, 1.002, 0.655], [10.235, 1.317, 10.311], [6.594, 4.64, 10.537], [1.979, 6.035, 7.087], [2.165, 6.701, 2.783], [7.47, 9.721, 3.274], [9.461, 6.005, 3.073], [9.024, 8.533, 1.292], [4.809, 6.593, 6.214], [5.032, 7.344, 3.23], [7.687, 3.66, 3.488], [0.663, 5.259, 0.759], [0.098, 1.42, 7.206], [4.269, 3.498, 9.482], [2.384, 3.791, 3.673], [7.496, 10.679, 0.123], [0.455, 7.685, 4.809], [9.134, 3.766, 1.063], [6.851, 0.064, 5.961], [9.458, 9.867, 5.52], [5.128, 4.373, 2.357], [3.043, 3.583, 0.749], [2.438, 3.261, 6.819], [8.028, 8.396, 9.06]], "Sr": [[8.297, 6.786, 6.281], [10.33, 1.28, 3.023], [0.859, 8.883, 8.119]]}}, "structure_relaxed_by_dft": {"cubic_cell_side_angstrom": 10.803, "positions_angstrom": {"N": [[5.923, 3.833, 9.098], [3.356, 7.881, 3.103], [7.853, 9.796, 1.57], [8.243, 4.778, 10.733], [3.747, 4.79, 10.528], [1.916, 9.448, 10.289], [10.191, 4.967, 1.873], [3.863, 2.274, 10.694], [3.544, 3.621, 2.385], [8.351, 2.836, 2.192], [6.482, 10.774, 4.247], [9.048, 9.947, 3.906], [5.913, 3.746, 3.754], [4.916, 6.054, 2.037]], "O": [[10.488, 9.031, 1.003], [6.718, 8.214, 7.95], [8.051, 5.246, 3.519], [6.333, 1.001, 0.15], [2.211, 5.387, 3.742], [1.42, 9.149, 4.733], [1.178, 2.8, 3.698], [6.286, 8.388, 3.227], [8.804, 0.593, 10.339], [10.065, 6.347, 4.549], [7.877, 4.099, 7.149], [7.447, 1.47, 6.567], [10.447, 0.158, 6.253], [3.272, 3.53, 5.217], [7.114, 9.504, 9.873], [7.999, 9.78, 6.279], [8.594, 7.625, 10.745], [3.976, 7.716, 0.073], [1.612, 1.861, 6.741], [0.401, 0.665, 0.615], [1.857, 6.253, 1.242], [8.44, 6.599, 8.674], [3.445, 3.21, 8.068], [1.793, 6.744, 8.443], [4.279, 10.287, 0.443], [4.864, 1.127, 2.286], [4.242, 9.293, 8.822], [5.514, 3.409, 6.468], [5.999, 6.156, 10.388], [5.196, 6.491, 4.638], [9.381, 8.994, 8.516], [3.71, 10.278, 4.012], [5.993, 3.874, 1.05], [10.655, 5.852, 10.256], [10.143, 8.403, 5.851], [1.396, 6.91, 5.872], [1.435, 3.806, 0.58], [5.618, 10.482, 6.946], [0.086, 1.128, 8.796], [1.743, 10.072, 2.268], [4.678, 1.564, 4.929], [8.418, 2.992, 4.786], [4.619, 8.128, 6.554], [9.978, 2.839, 10.788], [9.884, 2.613, 6.908], [1.409, 4.476, 6.911], [6.049, 5.856, 7.011], [0.785, 7.458, 3.166], [3.551, 5.726, 6.665], [8.927, 7.396, 2.439]], "Si": [[1.038, 9.923, 0.783], [9.058, 6.127, 10.091], [4.923, 0.476, 3.76], [2.503, 9.339, 3.529], [3.543, 9.179, 10.302], [4.955, 3.117, 5.018], [5.343, 9.059, 7.684], [8.39, 2.757, 6.366], [6.304, 4.325, 7.521], [4.527, 6.25, 0.308], [4.785, 0.996, 0.655], [10.223, 1.323, 10.289], [6.583, 4.635, 10.519], [1.982, 6.025, 7.078], [2.161, 6.696, 2.779], [7.461, 9.699, 3.278], [9.454, 5.989, 3.07], [9.009, 8.523, 1.3], [4.805, 6.581, 6.201], [5.017, 7.333, 3.218], [7.678, 3.641, 3.48], [0.663, 5.253, 0.752], [0.106, 1.414, 7.191], [4.263, 3.485, 9.465], [2.38, 3.781, 3.663], [7.484, 10.665, 0.119], [0.455, 7.676, 4.806], [9.118, 3.759, 1.054], [6.838, 0.074, 5.962], [9.442, 9.84, 5.519], [5.123, 4.364, 2.353], [3.031, 3.568, 0.749], [2.435, 3.256, 6.8], [8.016, 8.388, 9.021]], "Sr": [[8.3, 6.738, 6.257], [10.314, 1.261, 3.023], [0.87, 8.871, 8.096]]}}, "run_times": ["melt and quench on the learned potential PET-MAD-S 1.6 (with VASP's single points, to correct its pressure), 6 runs (100 to 101 atoms): 5,862 to 7,423 s each on 4 vCPUs (AMD EPYC).", "r²SCAN+rVV10 relaxation in VASP, 6 runs (100 to 101 atoms): 338 to 11,086 s each on 16 vCPUs (AMD EPYC).", "r²SCAN response to a field in VASP, 4 runs (100 to 101 atoms): 1,685 to 4,202 s each on 16 vCPUs (AMD EPYC).", "r²SCAN+rVV10 force constants in VASP, 4 runs (100 to 101 atoms): 456 to 680 s each on 16 vCPUs (AMD EPYC).", "r²SCAN+rVV10 elastic constants in VASP, 6 runs (100 to 101 atoms): 902 to 1,558 s each on 16 vCPUs (AMD EPYC, Intel Xeon).", "HSE06 levels in VASP, 4 runs (100 to 101 atoms): 122 to 215 s each on 16 vCPUs (AMD EPYC).", "r²SCAN optical spectrum in VASP, 4 runs (100 to 101 atoms): 498 to 819 s each on 16 vCPUs (AMD EPYC)."]}